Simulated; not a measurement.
{"formula": "CrCoGe", "space_group": "P6_3/mmc", "property": "orbital make-up of the electronic states", "method": {"name": "r²SCAN, with Löwdin's projections of the states", "program": "our DFT code", "known_error": "In our tests on 61 crystals, our DFT code and VASP agreed within 0.05 eV on a centre and 1 point on a share nine times in ten, but another choice of orbitals often changes a share by 10 to 60% of itself, and typically moves a centre by 0.1 eV, or by 0.3 for an early metal's d and 0.7 for a metal's p."}, "notes": ["Our DFT code projects the states on free atoms' orbitals, made orthogonal by Löwdin's method, and our own script averages over energy, so counts and shares are approximate.", "A shell's centre is the mean energy of the middle 80% of its filled states, over all its element's atoms, and its marks are the means around their 10% and 90% points. Its count includes its share of the bonds, so a formally empty shell has one too.", "Energies are from the Fermi level, and states are counted down to −12 eV, or −17 for Cr 3d, Ge 4s and Ge 4p. A shell may have gaps between its marks, so its centre is a mean and needn't be a level. Weight in a distant band can pull a mark far out, and the centre too.", "Densities of states are of both spins, and are converged to about 5%, except beside narrow peaks and in dips. Those at the Fermi level are averaged over about 0.1 eV, so beside a steep edge they take in its tail.", "The rest of the states lies in shells that aren't named, such as most elements' outer s, or in no orbital, as between the atoms. Most metals' empty p shells aren't projected on, so their neighbours' counts and shares take in part of that weight.", "The remaining notes are on the crystal's structure and ground state.", "A real form can lie above another if it is made at high pressure or temperature. DFT can also misrank two forms, as r²SCAN puts rutile above anatase, and hcp Co above bcc.", "r²SCAN puts the magnetic metals Cr, Fe and Co too low in energy beside many of their compounds, so one that has been made can seem unstable, most of all where that element is among its competing phases.", "r²SCAN can give a metal moments that are too large, or that the real one lacks, and can choose the wrong order.", "r²SCAN's large moments on Cr made several metals' volumes over 5% too large in our tests."], "structure": {"cell": {"a": 4.096, "c": 5.154}, "sites": [["Cr", "2a", 0, 0, 0], ["Co", "2c", "1/3", "2/3", 0.25], ["Ge", "2d", "1/3", "2/3", 0.75]], "relaxed_in": "r²SCAN", "starting_structure": "a measured one from the Crystallography Open Database"}, "values": {"filled_shells": {"Cr 3d": {"electrons_per_atom": 5.1, "centre_eV": -2.4, "lower_mark_eV": -5.1, "upper_mark_eV": -0.8}, "Co 3d": {"electrons_per_atom": 8.0, "centre_eV": -1.83, "lower_mark_eV": -3.9, "upper_mark_eV": -0.6}, "Ge 4s": {"electrons_per_atom": 1.4, "centre_eV": -9.83, "lower_mark_eV": -11.4, "upper_mark_eV": -5.3}, "Ge 4p": {"electrons_per_atom": 3.1, "centre_eV": -4.33, "lower_mark_eV": -6.7, "upper_mark_eV": -1.7}}, "states_at_the_fermi_level_per_eV_per_atom": 0.73, "mean_states_per_eV_per_atom_in_ranges_from_the_fermi_level": {"−1.5 to 0 eV": 1.24, "−0.3 to 0 eV": 0.67, "0 to 0.3 eV": 0.59, "0 to 1.5 eV": 0.59}, "shares_at_the_fermi_level_percent": {"Co 3d": 48, "Cr 3d": 31, "Ge 4p": 12, "Ge 4s": 2, "the rest": 8}, "states_at_the_fermi_level_per_eV_per_atom_of_its_element": {"Cr 3d": 0.67, "Co 3d": 1.06, "Ge 4s": 0.037, "Ge 4p": 0.26}}, "ground_state": {"method": "r²SCAN", "program": "our DFT code", "energy_above_hull_meV_per_atom": 41, "magnetic_order": "antiferromagnetic"}, "notes_on_the_results": {"notes": ["Within 1.5 eV of the Fermi level the density of states, per eV and atom and averaged over about 0.1 eV, is highest (2.08) at −1.40 eV. It stays above half of that from −2.28 to −0.63 eV. Within 1.5 eV of the Fermi level it is lowest (0.46) at +0.80 eV.", "The remaining notes are on the crystal's structure and ground state.", "The crystal lies 41 meV per atom above another structure of this formula, one built by analogy in space group Pnma."]}, "run_times": {"this_property": ["Our DFT code, r²SCAN single point with density of states (6 atoms, 700 k-points, 4,693-point k-mesh for the density of states, spin-polarised): 21 s on 16 vCPUs (AMD EPYC)."]}}